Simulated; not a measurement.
{"material": "a (101) superlattice of rutile TiO₂ and ZrO₂, with 2 and 2 planes of cations in turn, stress-free", "wanted": "its permittivity, soft modes and gap, as a capacitor's dielectric", "series": ["a (101) superlattice of rutile TiO₂ and another oxide, with 2 and 2 planes of cations in turn, stress-free: that oxide changes", "a (hkl) superlattice of rutile TiO₂ and ZrO₂, with 2 and 2 planes of cations in turn, stress-free: the layers' plane changes", "a (101) superlattice of rutile TiO₂ and ZrO₂, stress-free: the number of planes of each changes"], "method": "Plane-wave PAW DFT in VASP 6.6.1 (a patched build, r10), at 0 K and without spin, in a neutral periodic cell, Ti₈Zr₈O₃₂. It has a cutoff of 600 eV, mostly the GW potentials, a correction for Pulay stress, and 32 k-points, moved a quarter of a step off Γ. The learned potential PET-MAD searched for distortions from 34 shaken starts, and PBEsol relaxed its lowest 3 minima and went on from the lowest. Each functional relaxed the atoms and the lattice itself, and went on downhill wherever a vibration at Γ was unstable, alone or with a strain, whose stiffness was taken from the learned potential. So only distortions with this cell's period were tried. Force constants are by central differences: along all 141 directions in PBEsol, and along the soft and polar ones (23 in r²SCAN+rVV10 and 27 in the LDA) in the others, with PBEsol's between the rest. Optical permittivities and Born charges are by perturbation theory, which VASP doesn't have for meta-GGAs. So each permittivity that is labelled r²SCAN+rVV10 has that functional's structure and forces, but PBEsol's optical part and Born charges on that structure. For fields of 1 MV/cm, the atoms are relaxed at fixed strain under the field's forces on their zero-field Born charges, with the symmetry that the field leaves. Gaps are on a finer mesh through Γ. A hybrid's is for the r²SCAN+rVV10 structure, as PBEsol's gap there plus the hybrid's change from it on a coarse mesh. The dielectric-dependent hybrid is PBE0 with its share of exact exchange set to 1 over PBEsol's mean optical permittivity there.", "definitions": "Permittivities are relative and at fixed strain, for one domain with classical ions at 0 K, and have no part from moving walls, hopping defects or carriers. a, b and c are the conventional axes of the ideal rutile structure, as this cell deforms them. Where it shears them, values along a, b and c are along the three perpendicular directions that lie nearest to them. A mean is a third of the trace. A numerical range is for every force constant being 0.1 eV/Å² stiffer or softer, and a permittivity is given as over a value where a direction that carries a dipole is too flat to resolve. The permittivity between two fields is the change in electric displacement over the change in field, each applied to the relaxed cell. An axis's soft mode is the lowest transverse vibration that gives at least a tenth of the ions' permittivity along it, or else the one that gives most. Where several give about a tenth, a slight change in the forces can change which that is. A negative frequency is an imaginary one. A polar distortion is one that allows a polarisation which the ions on their ideal sites wouldn't, and may be only a dopant's off-centring. Shifts are from the nearest ideal sites, less the anions' mean shift. Their polarisation has no part from the electrons, and includes that of the atoms that move around a dopant or vacancy, which isn't ferroelectricity. Space groups hold within 0.012 Å, and coordinations are Hoppe's effective ones. A cell's framework is the bonds of the cations on Ti's sites, up to 1.3 times each one's mean length. The cell counts as its phase while it keeps most of the ideal framework's bonds, gains few others, and keeps roughly its shape, so it may be tilted, distorted, or rebuilt around a dopant.", "known_errors": ["Against measurements, where the first method is judged by marks that were set beforehand. In these checks alone, a cell with any polar distortion counts as having a 1/ε of 0, since none of the measured crystals is ferroelectric.", "1/ε of rutile, anatase, SnO₂ and GeO₂ at room temperature, in r²SCAN+rVV10, PBEsol and the LDA: 7 values are off by a mean 27%, 31% and 21%, or with signs −23%, −31% and −19% (mark 20%). That misses.", "1/ε of rutile, titanates and BaZrO₃ under 50 K, in r²SCAN+rVV10, PBEsol and the LDA: 6 values are off by a mean 32%, 49% and 31%, or with signs −27%, −49% and −2.7% (mark 20%). That misses.", "1/ε between undoped oxides or their axes, in r²SCAN+rVV10, PBEsol and the LDA: 20 changes are off by 23%, 24% and 26% of their mean size (mark 50%); the sign is right in 20, 20 and 20 of 20 (mark 80%). That passes. Scored again afterwards, with each polar cell's own permittivity: 20 changes are off by 24%, 26% and 26% of their mean size; the sign is right in 20, 19 and 20 of 20.", "SrTiO₃'s permittivity between ±1 MV/cm at room temperature, from a fit that is probably extrapolated, and which of two directions in rutile a field lowers more, in r²SCAN+rVV10, PBEsol and the LDA: 1 value is off by 39%, 54% and 17%, or with signs 39%, 54% and 17% (mark 30%); the sign is right in 1, 1 and 1 of 1 (mark 100%). That misses.", "Undoped oxides' soft modes at room temperature, in r²SCAN+rVV10, PBEsol and the LDA: 11 values are off by a mean 17%, 27% and 15%, or with signs −14%, −27% and −9% (mark 15%). That misses.", "Undoped oxides' lattice constants at room temperature, in r²SCAN+rVV10, PBEsol and the LDA: 12 values are off by a mean 0.2%, 0.3% and 1.2%, or with signs −0.2%, −0.3% and −1.2% (mark 0.5%). That passes.", "Undoped oxides' optical permittivity, which for the first method is PBEsol's on its structure, in r²SCAN+rVV10, PBEsol and the LDA: 7 values are off by a mean 15%, 16% and 15%, or with signs 15%, 16% and 15% (mark 10%). That misses.", "Undoped oxides' gaps, mostly optical ones, in HSE06, the dielectric-dependent hybrid, r²SCAN+rVV10, PBEsol and the LDA: 18 values are off by a mean 8%, 6%, 29%, 42% and 40%, or with signs −2.6%, 3.0%, −29%, −42% and −40% (mark 10%); 11 changes are off by 38%, 20%, 38%, 48% and 43% of their mean size (mark 50%); the sign is right in 10, 11, 10, 9 and 10 of 11 (mark 80%). That passes.", "No superlattice has a check against measurements.", "Undoped rutile TiO₂ is much too soft here. Its permittivity in r²SCAN+rVV10 is about 270 along a and 440 along c, against a measured 90 and 167 at room temperature, and 115 and 251 at 4 K (Samara and Peercy). So it probably turns polar too readily with strain or dopants. In PBEsol even the stress-free crystal distorts, by its vibration at (½, ½, ¼), which the real one doesn't.", "A ferroelectric cell's permittivity is that of one frozen domain. So a dopant or strain that makes it more polar can lower it here, and yet raise it at room temperature, by bringing the Curie point nearer. No such permittivity has a check against measurements.", "A finer k-mesh moved a soft mode's force constant by up to 0.1 eV/Å² in rutile, anatase and SrTiO₃, which is about 3% of a permittivity of 100, and 30% of one of 1,000. Equivalent axes can differ by as much. Four cases were repeated whole on finer meshes, which moved their gaps by under 1%.", "In the first 63 repeats in Quantum ESPRESSO, with other potentials, PBEsol's 1/ε differed by a median 3%. Soft crystals differed more: KTaO₃'s permittivity was about 330 here and 2,500 there, and BaO's 109 and 75.", "The learned potential slightly favours polar forms. Of the first 135 cells that were searched again from another seed, two ended lower, by 1 and 4 meV per formula unit. "], "static_permittivity_normal_to_the_layers": {"r²SCAN+rVV10": 60.2, "LDA": 58.9}, "static_permittivity_along_a_b_c": {"r²SCAN+rVV10": [49.6, 99.4, 63.3], "LDA": [56.4, 98.1, 67.4]}, "mean_static_permittivity": {"r²SCAN+rVV10": 70.8, "LDA": 74.0}, "principal_static_permittivities": {"r²SCAN+rVV10": [49.5, 63.4, 99.4], "LDA": [54.1, 69.8, 98.1]}, "optical_permittivity_along_a_b_c": {"LDA": [5.9, 6.09, 6.77]}, "normal to the layers": {"static_permittivity's_numerical_range": {"r²SCAN+rVV10": [59.1, 61.3], "LDA": [57.7, 60.1]}, "permittivity_between_fields_of_±1_MV_per_cm": {"r²SCAN+rVV10": 60.0, "LDA": 58.2}, "polarisation_gained_in_each_field_uC_per_cm2": {"r²SCAN+rVV10": [5.22, 5.22], "LDA": [5.06, 5.06]}, "energy_stored_in_each_field_J_per_cm3": {"r²SCAN+rVV10": [2.6, 2.6], "LDA": [2.53, 2.53]}}, "soft_mode_along_a_b_c_per_cm": {"r²SCAN+rVV10": [200, 83, 97], "LDA": [186, 82, 88]}, "its_share_of_the_ions'_permittivity": {"r²SCAN+rVV10": [0.72, 0.36, 0.1], "LDA": [0.82, 0.3, 0.16]}, "gap_eV": {"r²SCAN+rVV10": 2.68, "LDA": 2.23, "HSE06": 3.89, "dielectric-dependent hybrid": 3.8}, "dielectric-dependent_hybrid's_share_of_exact_exchange": 0.162, "space_group": {"r²SCAN+rVV10": "P2_1/c", "PBEsol": "P2_1/c", "LDA": "P2_1/c"}, "a_b_c_A": {"r²SCAN+rVV10": [4.712, 4.727, 3.111], "LDA": [4.666, 4.692, 3.079]}, "angles_deg": {"r²SCAN+rVV10": [90.0, 90.3, 90.0], "LDA": [90.0, 90.2, 90.0]}, "volume_per_formula_unit_A3": {"r²SCAN+rVV10": 34.64, "LDA": 33.7}, "mean_polar_shift_of_Ti_along_a_b_c_A": {"r²SCAN+rVV10": [0.0, 0.0, 0.0], "LDA": [0.0, 0.0, 0.0]}, "what_explains_them_in_r²SCAN+rVV10": {"by_element": {"Ti": {"mean_bond_A": 1.959, "shortest_bond_A": 1.882, "coordination": 5.7}, "Zr": {"mean_bond_A": 2.089, "shortest_bond_A": 2.064, "coordination": 6.0, "largest_shift_A": 0.11}, "O": {"largest_shift_A": 0.21}}, "framework's_bonds": {"ideal": 96, "lost": 0, "new": 0}, "valence_edge": {"over_the_mean_potential_at_the_oxygen_cores_eV": 122.49, "elements'_shares": {"O": 0.99}}, "conduction_edge": {"over_the_mean_potential_at_the_oxygen_cores_eV": 125.17, "elements'_shares": {"Ti": 0.92, "O": 0.06}}}, "changes": {"from": "rutile TiO₂, stress-free", "1000 over the mean static permittivity": {"r²SCAN+rVV10": 11.0, "LDA": 9.4, "methods_agree_on_the_sign": "yes"}, "the gap, in eV": {"r²SCAN+rVV10": 0.47, "LDA": 0.39, "HSE06": 0.49, "dielectric-dependent hybrid": 0.8, "methods_agree_on_the_sign": "yes"}}, "r²SCAN+rVV10_structure": {"cell_A": [[0.0, 4.727, 0.0], [9.409, 0.0, 6.199], [9.438, 0.0, -6.245]], "fractional_positions": {"Ti": "0.5004 0.0108 0.2534; 0.9996 0.0108 0.0034; 0.4996 0.2392 0.9966; 0.5004 0.0108 0.7534; 0.9996 0.0108 0.5034; 0.4996 0.2392 0.4966; 0.0004 0.2392 0.2466; 0.0004 0.2392 0.7466", "Zr": "0.4947 0.4900 0.2517; 0.0053 0.4900 0.0017; 0.5053 0.7600 0.9983; 0.4947 0.4900 0.7517; 0.0053 0.4900 0.5017; 0.5053 0.7600 0.4983; 0.9947 0.7600 0.2483; 0.9947 0.7600 0.7483", "O": "0.1994 0.0780 0.3251; 0.3006 0.0780 0.0751; 0.6994 0.1720 0.1749; 0.2057 0.3097 0.0920; 0.1994 0.0780 0.8251; 0.3006 0.0780 0.5751; 0.6994 0.1720 0.6749; 0.8006 0.1720 0.4249; 0.2057 0.3097 0.5920; 0.2943 0.3097 0.3420; 0.6759 0.4096 0.4367; 0.8241 0.4096 0.1867; 0.1853 0.5755 0.3218; 0.3147 0.5755 0.0718; 0.6853 0.6745 0.1782; 0.1759 0.8404 0.0633; 0.8006 0.1720 0.9249; 0.2943 0.3097 0.8420; 0.6759 0.4096 0.9367; 0.8241 0.4096 0.6867; 0.1853 0.5755 0.8218; 0.3147 0.5755 0.5718; 0.6853 0.6745 0.6782; 0.8147 0.6745 0.4282; 0.1759 0.8404 0.5633; 0.3241 0.8404 0.3133; 0.7057 0.9403 0.4080; 0.7943 0.9403 0.1580; 0.8147 0.6745 0.9282; 0.3241 0.8404 0.8133; 0.7057 0.9403 0.9080; 0.7943 0.9403 0.6580"}}, "run_times": ["a search with the learned potential PET-MAD (48 atoms): 311 s on 16 vCPUs (AMD EPYC).", "PBEsol relaxation in VASP, 4 runs (48 atoms): 1,030 to 2,364 s each on 32 vCPUs (AMD EPYC, Intel Xeon).", "PBEsol forces on displaced atoms in VASP, 21 runs (48 atoms): 928 to 2,089 s each on 32 vCPUs (AMD EPYC, Intel Xeon).", "r²SCAN+rVV10 relaxation in VASP (48 atoms): 6,769 s on 32 vCPUs (Intel Xeon).", "PBEsol permittivity and Born charges by perturbation theory in VASP, 2 runs (48 atoms): 16,382 to 16,887 s each on 32 vCPUs (AMD EPYC).", "r²SCAN+rVV10 forces on displaced atoms in VASP, 9 runs (48 atoms): 2,517 to 3,033 s each on 32 vCPUs (AMD EPYC).", "r²SCAN+rVV10 relaxation under constant forces in VASP (48 atoms): 6,368 s on 32 vCPUs (AMD EPYC).", "r²SCAN+rVV10 levels on a fine mesh in VASP (48 atoms): 702 s on 32 vCPUs (AMD EPYC).", "PBEsol relaxation under constant forces in VASP (48 atoms): 2,191 s on 32 vCPUs (AMD EPYC).", "PBEsol levels on a fine mesh in VASP, 2 runs (48 atoms): 344 to 509 s each on 32 vCPUs (AMD EPYC, Intel Xeon).", "LDA relaxation in VASP, 2 runs (48 atoms): 1,253 to 2,323 s each on 32 vCPUs (AMD EPYC).", "LDA forces on displaced atoms in VASP, 8 runs (48 atoms): 894 to 1,815 s each on 32 vCPUs (AMD EPYC, Intel Xeon).", "LDA permittivity and Born charges by perturbation theory in VASP (48 atoms): 24,340 s on 32 vCPUs (Intel Xeon).", "LDA relaxation under constant forces in VASP (48 atoms): 1,480 s on 32 vCPUs (Intel Xeon).", "LDA levels on a fine mesh in VASP (48 atoms): 334 s on 32 vCPUs (AMD EPYC).", "HSE06 single point in VASP (48 atoms): 1,908 s on 32 vCPUs (AMD EPYC).", "dielectric-dependent hybrid single point in VASP (48 atoms): 1,596 s on 32 vCPUs (AMD EPYC)."]}